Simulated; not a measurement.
{"material": "amorphous SiO₂/largely crystalline HfO₂ with an oxide layer of 50% Sc and 50% Zr", "family": "dipole layers between amorphous silica and largely crystalline hafnia", "design": {"dopant": "Sc", "codopant": "Zr", "share": 50}, "added_cations_1e14_per_cm2": {"Sc": 3.63, "Zr": 3.63}, "method": "Learned potentials made this structure. NEP89 quenched the two films, and PET-MAD relaxed them, and then, with every mass set to 25 u, melted the middle of the stack at 5000 K, held it at 3200 K for 4.5 ps, cooled it to 1400 K in 9 ps and then to 100 K, and relaxed it. r²SCAN at 500 eV (PAW, Γ point, dipole correction) then relaxed it for up to 12 steps, towards 0.12 eV/Å. Atoms tagged 0 stayed where the potentials put them, and those tagged 2 moved as one body. The undoped stacks' and crystalline oxides' values were calculated beforehand in the DFT code, with the same PAW files. A threshold shift is the vacuum step of a blank, which is the same stack with a layer of HfO₂, less this stack's.", "check_against_measurements": "This method missed its check: for six elements, differences between mean shifts were 0.32 V off, where 0.25 was allowed and predicting no change gives 0.44. That supports a large change's direction, and not its size. The other quantities are unchecked. Measured with Sc alone, in other stacks: −0.05 V for a whole film of its oxide, with fixed charge taken out (Adachi et al., ECS Transactions 11(4), 157, 2007). No measured shift was compared for Zr.", "limits": "There is no silicon channel, gate metal or fixed charge, and the layer was put at the interface by hand. The potentials have no explicit long-range electrostatics. PET-MAD's energies favour large dipoles more than r²SCAN's do, so it probably exaggerates differences between layers. The slab's free faces can set its gap. The melt's height is fixed by an assumed volume for each oxide, which the added thickness mostly repeats.", "note": "This is one small glass. Its step scatters from glass to glass by 0.6 to 1.2 V, depending on the layer, so only the mean of many is a prediction. A state's shares are as the DFT code divides it among the atoms, and another division would give other shares.", "zero_of_the_shifts": "The blank only adds HfO₂ to HfO₂, which should shift nothing, yet its vacuum step lies 0.26 ± 0.05 V from that of the stack with no layer, for an unknown cause. So the zero of these shifts is unsure by about that much, and those from the blank were mostly more negative than the measured ones. This layer's mean shift is negative from the blank and positive from the stack with no layer, so the calculation doesn't show which way it moves a threshold.", "threshold_shift_of_all_cells_V": {"mean": -0.01, "standard_error": 0.059, "cells": 127, "mean_from_the_stack_with_no_layer": 0.251}, "r2SCAN": {"vacuum_step_hafnia_less_silica_eV": -2.375, "slab_gap_eV": 3.777, "highest_filled_state_shares": {"Si": 0.03, "O": 0.95, "Hf": 0.01, "Zr": 0.01, "Sc": 0.01}, "lowest_empty_state_shares": {"Si": 0.0, "O": 0.44, "Hf": 0.55, "Zr": 0.0, "Sc": 0.0}, "threshold_shift_V": 0.591, "largest_force_left_eV_per_angstrom": 0.064, "dopants": {"Sc": {"effective_coordination_number": 4.5, "oxygen_bond_angstrom": 2.057, "share_of_its_oxygens_on_Si": 0.32, "share_of_its_oxygens_on_Hf": 0.63}, "Zr": {"effective_coordination_number": 5.1, "oxygen_bond_angstrom": 2.08, "share_of_its_oxygens_on_Si": 0.33, "share_of_its_oxygens_on_Hf": 0.5}}, "Si_O_Si_bridges": 42, "oxygens_on_one_Si": 12, "O_O_bonds": 0}, "structure_from_the_learned_potentials": {"cell_angstrom": [10.5, 10.5, 29.0], "elements": "Si Si Si O O Si O Si O O O O O Si O Si O Si O O O Si O O Si O O O O O Si Si Si O Si Si O Si O O O O Si O Si O O O O O Si Si O O O Si Si O O O Si O O Si O O O O O O O O O O Hf O Hf Hf Hf O O Hf O O O O O O Hf Hf O Hf Hf O O Hf Hf O O Hf Hf Hf O O O Hf O Hf O Hf Hf O O O O O Hf O O Hf O O O O O O O O O O Hf O O O O O Hf O O Hf O O O Hf O O O O O O O Zr O Zr O O Zr Sc Sc Sc O O O Sc O Zr", "tags": "0111111110000101010111011111001000110011111001111100000000010000100101112111222211211221122121221212212121112212111211221111212112112221212222211111111111111111111111", "positions_angstrom": [[6.223, 4.49, 6.537], [5.312, 4.419, 9.283], [8.671, 2.572, 10.57], [4.216, 4.605, 13.204], [4.946, 9.006, 15.589], [2.487, 5.396, 9.671], [1.106, 4.979, 8.993], [9.217, 7.095, 11.402], [8.684, 8.541, 11.965], [4.187, 0.811, 5.886], [7.568, 8.087, 5.988], [6.368, 3.982, 8.065], [7.666, 4.291, 5.789], [7.232, 9.238, 11.8], [9.73, 7.758, 7.469], [4.673, 2.06, 11.438], [4.166, 2.169, 8.08], [1.27, 3.566, 15.134], [9.373, 4.705, 7.723], [7.87, 9.003, 16.692], [1.692, 3.817, 13.588], [3.117, 8.665, 12.804], [4.89, 8.663, 6.341], [2.337, 8.79, 14.22], [4.79, 6.11, 13.657], [8.238, 6.735, 10.135], [6.251, 8.121, 11.106], [7.111, 10.464, 10.757], [3.679, 10.112, 8.18], [10.27, 10.38, 7.196], [7.527, 0.238, 9.23], [9.988, 9.17, 8.21], [6.169, 7.696, 6.797], [6.127, 0.39, 8.362], [6.69, 7.14, 9.872], [2.855, 3.967, 12.5], [9.416, 6.224, 5.439], [9.2, 7.764, 5.934], [10.006, 3.371, 10.153], [3.778, 4.8, 8.853], [4.253, 9.819, 12.769], [0.174, 7.355, 10.748], [1.476, 8.123, 10.153], [8.571, 9.499, 8.887], [10.389, 3.931, 8.736], [7.003, 10.002, 13.23], [8.267, 1.675, 9.247], [5.149, 3.372, 10.543], [2.54, 7.017, 9.612], [10.284, 4.065, 15.28], [9.216, 4.729, 6.093], [3.746, 9.859, 6.56], [6.428, 7.874, 8.42], [5.076, 3.48, 5.931], [2.205, 9.547, 6.019], [0.645, 10.102, 5.863], [0.906, 2.618, 6.194], [0.977, 9.071, 8.83], [0.717, 1.18, 5.391], [3.239, 2.463, 12.052], [3.995, 2.358, 6.46], [5.842, 6.102, 6.498], [2.51, 2.918, 6.068], [4.596, 0.791, 8.842], [4.435, 0.845, 10.42], [0.59, 2.769, 7.814], [10.373, 3.712, 5.517], [2.213, 8.819, 11.436], [10.183, 8.895, 5.168], [8.923, 1.399, 17.541], [5.804, 1.979, 12.594], [2.493, 4.875, 11.223], [9.678, 4.729, 22.01], [8.135, 4.248, 16.81], [9.635, 1.469, 19.506], [7.837, 3.544, 13.831], [0.929, 0.594, 22.303], [6.178, 8.502, 23.4], [2.674, 3.256, 23.402], [6.178, 9.976, 22.01], [4.434, 6.431, 20.207], [9.913, 8.023, 19.776], [6.178, 2.004, 21.817], [7.793, 6.739, 15.61], [5.928, 8.55, 18.352], [4.426, 1.959, 23.775], [0.928, 1.964, 23.775], [5.813, 6.085, 17.791], [6.308, 7.047, 19.644], [9.678, 3.258, 23.402], [2.679, 9.979, 22.016], [2.693, 3.418, 19.987], [6.175, 3.254, 23.402], [3.915, 1.317, 14.964], [0.928, 7.212, 23.776], [9.681, 8.507, 23.404], [6.207, 7.709, 16.46], [2.678, 2.006, 21.816], [3.062, 7.13, 17.43], [4.428, 0.592, 22.302], [4.426, 5.841, 22.295], [8.819, 4.664, 18.626], [6.181, 7.252, 21.813], [4.386, 0.532, 20.171], [7.924, 1.959, 23.773], [3.286, 2.039, 16.599], [7.85, 5.74, 20.082], [4.069, 5.251, 17.023], [7.929, 7.209, 23.769], [0.927, 5.846, 22.299], [5.984, 2.015, 19.759], [0.924, 4.406, 23.828], [10.232, 3.386, 19.189], [9.707, 9.839, 18.917], [0.966, 0.825, 20.191], [4.426, 4.4, 23.823], [9.537, 7.797, 16.379], [0.866, 6.209, 20.198], [9.684, 2.008, 21.818], [2.679, 8.505, 23.402], [6.198, 1.012, 18.037], [2.91, 10.473, 17.298], [2.603, 2.059, 18.61], [7.81, 0.813, 20.19], [7.926, 4.402, 23.824], [1.713, 8.708, 19.452], [9.68, 9.979, 22.015], [4.733, 6.237, 15.317], [10.316, 6.663, 15.074], [6.177, 4.726, 22.01], [2.635, 0.042, 19.291], [9.182, 5.988, 12.574], [4.429, 7.207, 23.768], [2.677, 7.256, 21.815], [9.688, 7.258, 21.816], [6.331, 5.952, 13.234], [7.927, 5.841, 22.297], [4.562, 3.386, 20.124], [2.675, 4.728, 22.013], [7.928, 0.591, 22.302], [4.43, 9.649, 23.827], [7.926, 9.651, 23.828], [0.93, 9.654, 23.832], [2.598, 6.883, 19.47], [1.334, 2.024, 15.799], [9.629, 6.79, 18.157], [9.47, 0.786, 14.607], [0.507, 9.199, 16.383], [5.831, 5.777, 10.01], [4.952, 3.315, 16.998], [7.932, 8.344, 19.901], [5.249, 0.041, 14.316], [2.805, 4.911, 18.697], [8.047, 1.483, 13.534], [3.886, 7.195, 12.888], [2.599, 4.07, 16.029], [8.885, 5.355, 14.468], [6.486, 4.11, 12.408], [10.359, 0.63, 16.224], [2.581, 8.763, 16.129], [7.4, 3.225, 19.03], [7.628, 3.715, 10.935], [9.012, 1.626, 11.822], [7.548, 9.888, 18.493], [6.728, 1.368, 15.245], [7.075, 2.498, 16.848]]}, "structure_after_r2SCAN": {"cell_angstrom": [10.5, 10.5, 29.0], "elements": "Si Si Si O O Si O Si O O O O O Si O Si O Si O O O Si O O Si O O O O O Si Si Si O Si Si O Si O O O O Si O Si O O O O O Si Si O O O Si Si O O O Si O O Si O O O O O O O O O O Hf O Hf Hf Hf O O Hf O O O O O O Hf Hf O Hf Hf O O Hf Hf O O Hf Hf Hf O O O Hf O Hf O Hf Hf O O O O O Hf O O Hf O O O O O O O O O O Hf O O O O O Hf O O Hf O O O Hf O O O O O O O Zr O Zr O O Zr Sc Sc Sc O O O Sc O Zr", "tags": "0111111110000101010111011111001000110011111001111100000000010000100101112111222211211221122121221212212121112212111211221111212112112221212222211111111111111111111111", "positions_angstrom": [[6.223, 4.49, 6.537], [5.301, 4.473, 9.246], [8.677, 2.579, 10.572], [4.066, 4.748, 13.162], [4.552, 9.385, 15.43], [2.48, 5.452, 9.57], [1.108, 4.992, 8.919], [9.176, 7.177, 11.398], [8.634, 8.616, 11.998], [4.187, 0.811, 5.886], [7.568, 8.087, 5.988], [6.368, 3.982, 8.065], [7.666, 4.291, 5.789], [7.175, 9.309, 11.818], [9.73, 7.758, 7.469], [4.545, 2.153, 11.384], [4.166, 2.169, 8.08], [0.994, 3.865, 14.965], [9.373, 4.705, 7.723], [7.446, 9.468, 16.509], [1.486, 4.014, 13.427], [3.011, 8.803, 12.696], [4.89, 8.663, 6.341], [2.126, 8.865, 14.04], [4.651, 6.262, 13.554], [8.226, 6.824, 10.117], [6.22, 8.176, 11.106], [7.104, 10.518, 10.754], [3.679, 10.112, 8.18], [10.27, 10.38, 7.196], [7.537, 0.249, 9.22], [9.988, 9.17, 8.21], [6.169, 7.696, 6.797], [6.127, 0.39, 8.362], [6.672, 7.188, 9.88], [2.73, 4.092, 12.425], [9.416, 6.224, 5.439], [9.2, 7.764, 5.934], [9.996, 3.414, 10.167], [3.796, 4.883, 8.771], [4.07, 10.023, 12.687], [0.155, 7.391, 10.777], [1.444, 8.14, 10.119], [8.571, 9.499, 8.887], [10.389, 3.931, 8.736], [6.859, 10.099, 13.222], [8.302, 1.676, 9.248], [5.081, 3.448, 10.515], [2.513, 7.064, 9.545], [10.002, 4.322, 15.111], [9.216, 4.729, 6.093], [3.746, 9.859, 6.56], [6.428, 7.874, 8.42], [5.076, 3.48, 5.931], [2.205, 9.547, 6.019], [0.645, 10.102, 5.863], [0.906, 2.618, 6.194], [0.977, 9.071, 8.83], [0.717, 1.18, 5.391], [3.121, 2.582, 11.994], [3.995, 2.358, 6.46], [5.842, 6.102, 6.498], [2.51, 2.918, 6.068], [4.596, 0.791, 8.842], [4.386, 0.905, 10.407], [0.59, 2.769, 7.814], [10.373, 3.712, 5.517], [2.162, 8.938, 11.319], [10.183, 8.895, 5.168], [8.524, 2.027, 17.29], [5.654, 2.058, 12.564], [2.471, 4.976, 11.124], [9.151, 5.365, 21.742], [7.787, 4.82, 16.548], [9.109, 2.111, 19.27], [7.581, 3.673, 13.86], [0.402, 1.23, 22.035], [5.651, 9.138, 23.132], [2.147, 3.892, 23.134], [5.651, 10.612, 21.743], [3.924, 7.031, 19.949], [9.442, 8.629, 19.495], [5.65, 2.64, 21.549], [7.424, 7.247, 15.339], [5.454, 9.102, 18.116], [3.899, 2.595, 23.507], [0.401, 2.6, 23.507], [5.436, 6.577, 17.639], [5.824, 7.643, 19.409], [9.151, 3.894, 23.134], [2.152, 10.615, 21.748], [2.111, 3.949, 19.705], [5.648, 3.89, 23.134], [3.708, 1.683, 14.803], [0.401, 7.848, 23.508], [9.154, 9.143, 23.136], [5.85, 8.137, 16.263], [2.151, 2.642, 21.549], [2.716, 7.622, 17.213], [3.9, 1.228, 22.034], [3.898, 6.477, 22.027], [8.398, 5.281, 18.398], [5.654, 7.888, 21.545], [3.907, 1.132, 19.922], [7.397, 2.595, 23.505], [3.041, 2.414, 16.419], [7.383, 6.345, 19.842], [3.683, 5.676, 16.869], [7.402, 7.845, 23.501], [0.4, 6.482, 22.031], [5.499, 2.667, 19.454], [0.397, 5.042, 23.561], [9.82, 4.012, 18.975], [9.26, 10.48, 18.594], [0.459, 1.463, 19.936], [3.899, 5.036, 23.555], [9.148, 8.292, 16.073], [0.327, 6.833, 19.931], [9.157, 2.644, 21.55], [2.152, 9.141, 23.134], [5.743, 1.594, 17.779], [2.574, 10.934, 17.146], [2.119, 2.583, 18.339], [7.295, 1.406, 19.93], [7.399, 5.038, 23.556], [1.217, 9.283, 19.198], [9.153, 10.615, 21.747], [4.474, 6.535, 15.175], [9.955, 6.918, 15.048], [5.65, 5.362, 21.742], [2.158, 0.606, 19.087], [9.027, 6.054, 12.539], [3.902, 7.843, 23.501], [2.15, 7.892, 21.547], [9.161, 7.894, 21.548], [6.211, 6.034, 13.217], [7.4, 6.477, 22.03], [4.004, 3.954, 19.838], [2.148, 5.364, 21.746], [7.4, 1.227, 22.034], [3.903, 10.285, 23.559], [7.399, 10.287, 23.56], [0.403, 10.29, 23.564], [2.101, 7.443, 19.194], [1.096, 2.333, 15.624], [9.131, 7.381, 17.904], [9.224, 0.883, 14.636], [0.232, 9.568, 16.219], [5.851, 5.788, 10.042], [4.636, 3.804, 16.855], [7.477, 8.955, 19.649], [5.035, 0.386, 14.159], [2.266, 5.47, 18.468], [7.901, 1.623, 13.48], [3.843, 7.371, 12.724], [2.29, 4.448, 15.859], [8.524, 5.629, 14.445], [6.365, 4.228, 12.307], [10.109, 0.999, 16.256], [2.296, 9.181, 15.927], [7.037, 3.789, 18.79], [7.579, 3.666, 10.949], [9.01, 1.669, 11.854], [7.057, 10.445, 18.224], [6.511, 1.599, 15.151], [6.77, 2.998, 16.546]]}, "run_times": ["melt and quench of 2 cells with the learned potential PET-MAD, 64 runs (166 atoms): 2,042 to 5,586 s each on 4 vCPUs (AMD EPYC, Intel Xeon).", "r²SCAN relaxation, 128 runs (166 atoms): 121 to 901 s each on 16 vCPUs (AMD EPYC, Intel Xeon).", "HSE06 single point, 4 runs (166 atoms): 577 to 1,641 s each on 16 vCPUs (AMD EPYC, Intel Xeon)."]}